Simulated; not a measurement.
{"formula": "MnPdTe", "space_group": "F-43m", "property": "Bader charges", "method": {"name": "r²SCAN, with Bader's analysis of the density", "program": "our DFT code", "known_error": "In our tests on over 100 crystals, our DFT code's and VASP's mean charges of an element differed by 0.01 e in the median, and by about 0.3 e at most, in perchlorates, where our DFT code's match a calculation with all the electrons."}, "notes": ["A Bader charge is not an oxidation state: in a salt it's usually smaller, and in an alloy it also counts how the atoms share the space.", "Our own script averages the atoms' charges, and gives any maximum of the density on a bond between two like atoms of a non-metal or metalloid to those atoms.", "Electrons between the atoms, as in an electride, count as an atom's unless the density has a maximum there.", "The values leave out spin–orbit coupling.", "The remaining notes are on the crystal's structure and ground state.", "r²SCAN can give a metal moments that are too large, or that the real one lacks, and can choose the wrong order.", "r²SCAN's large moments on Mn made several metals' volumes over 5% too large in our tests."], "caution": "The crystal's structure or ground state is in some doubt; see the notes after the results.", "values": {"mean_charges_e": {"Mn": 1.0, "Pd": -0.63, "Te": -0.37}, "mean_basin_volumes_Å3": {"Mn": 13.9, "Pd": 20.0, "Te": 29.1}}, "structure": {"cell": {"a": 6.317}, "sites": [["Mn", "4a", 0, 0, 0], ["Pd", "4c", 0.25, 0.25, 0.25], ["Te", "4b", 0.5, 0.5, 0.5]], "relaxed_in": "r²SCAN", "starting_structure": "a calculated one from the Materials Project"}, "ground_state": {"method": "r²SCAN", "program": "our DFT code", "energy_above_hull_meV_per_atom": 58, "magnetic_order": "antiferromagnetic"}, "notes_on_the_results": {"notes": ["The remaining notes are on the crystal's structure and ground state.", "Learned potentials relaxed some other structures of this formula and put them higher, and DFT didn't calculate them, so one may still be lower.", "The ground state's bands, in r²SCAN, touch or overlap only slightly, and that functional can close a real gap."]}, "run_times": {"this_property": ["Our DFT code, r²SCAN single point with Bader charges (12 atoms, 864 k-points, spin-polarised): 91 s on 16 vCPUs (AMD EPYC)."]}}